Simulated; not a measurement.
{"formula": "Y2NbC2", "space_group": "C2/c", "property": "optical response and colour of a metal", "method": {"name": "r²SCAN", "program": "dft", "known_error": "In our tests on 21 metals, its reflectance near 633 nm missed the measured one by 4 percentage points in the median, but by 19 to 28 in copper, TiN and AuAl₂, and in an earlier test by 38 in VN."}, "notes": ["The spectrum is that of independent particles, without local fields or spin–orbit coupling. The free electrons' damping isn't calculated, but taken as 0.1 eV. The transitions between bands are smeared by 0.1 eV, and their lifetimes, which would smooth peaks and dips, are left out.", "A reflectance is a flat surface's at normal incidence, and the colour is that of its mirror reflection in daylight. They and ε are means over polarisations. The film is free-standing and has that mean ε, and the sunlight is AM1.5G. The sphere is far smaller than the wavelength, and a value for a range is a mean over photon energy. The dip is the lowest clear local minimum from 390 to 750 nm, and its place is only rough.", "The lowest plasmon is taken as the first energy at which ε₁ rises through zero with an ε₂ under 2, or under 5 if that zero is sharp. The strongest peak of energy loss can lie far higher. Over 8 eV ε₁ often grazes zero, so the plasmon can be many eV wide, and another zero could have counted. Its energy hasn't been tested against measurement."], "structure": {"cell": {"a": 5.895, "b": 10.597, "c": 5.86, "beta": 107.4}, "sites": [["Y", "4e", 0, 0.0818, 0.25], ["Y", "4e", 0, 0.7591, 0.25], ["Nb", "4e", 0, 0.4514, 0.25], ["C", "8f", 0.2188, 0.4244, 0.9967]], "relaxed_in": "r²SCAN", "starting_structure": "a guess, made by putting other elements into another crystal's structure, and relaxing or resizing it with learned potentials"}, "values": {"unscreened_plasma_energy_of_free_electrons_eV": 2.44, "least_unscreened_plasma_energy_over_polarisations_eV": 2.2, "polarisation_of_plasmon_and_onset": "in the direction in which the crystal conducts best", "lowest_plasmon_eV": 15.3, "interband_onset_eV": null, "reflectance_percent": {"450 nm": 35, "550 nm": 32, "633 nm": 34, "650 nm": 36}, "permittivity_at_633_nm": {"ε1": 3.0, "ε2": 8.4}, "dip_in_reflectance": {"wavelength_nm": 540, "reflectance_percent": 32}, "interband_ε2": {"0.5 eV": 30, "0.75 eV": 32, "1 eV": 22, "1.25 eV": 17, "1.5 eV": 13, "2 eV": 8.2, "3 eV": 9.5, "5 eV": 7.9}, "colour_CIELAB": {"L*": 64, "a*": 3, "b*": -3, "C*": 4}, "sunlight_absorbed_by_an_opaque_piece_percent": 56, "daylight_through_a_10_nm_film_percent": 46, "width_of_hyperbolic_range_eV": 0.0, "absorption_of_a_small_sphere_in_water_um2_per_um3": {"400 to 700 nm": 16, "700 to 1350 nm": 9.0}, "mean_interband_ε2_from_800_to_2500_nm": 23}, "ground_state": {"method": "r²SCAN", "program": "dft", "energy_above_hull_meV_per_atom": 0, "magnetic_order": "none"}, "notes_on_the_results": {"notes": ["The free electrons' plasma energy is 2.44 eV (2.9 at 37° from a, 2.2 along b and 2.2 at 20° from c). The plasmon is given for light polarised in the direction in which the crystal conducts best. That polarisation's ε₁ first rises through zero at 0.63 eV, but with an ε₂ of 37 that is too damped to count as a plasmon. The lowest zero that is sharp, or has little loss, is the plasmon at 15.30 eV.", "Up to 8 eV, the mean ε₂ of the transitions between bands has a local peak of 9.6 at 3.1 eV. For light polarised in the direction in which the crystal conducts best, the ε₂ of the transitions between bands is already over 1 at 0.3 eV, the lowest energy that is looked at, so no onset is given. A clear window, in which it stays under 1 just above the plasmon, is looked for only where the plasmon lies under 5 eV.", "At 633 nm, depending on the polarisation, the reflectance runs from 30 to 37%, a contrast of 7 points.", "The absorption of a small sphere of it in water has no strong, clear peak between 0.5 and 5 eV, but rises to 48 μm² per μm³ by 5 eV. The sphere's plasmon needs ε₁ near −3.5 and a small ε₂.", "From 5.66 eV to 7.39 eV, ε₁ is negative for one polarisation and positive for another, and that is the widest of several such stretches. But to count as hyperbolic it has to be larger in size than ε₂ in both, and no such range is 0.05 eV wide. Within that stretch it comes nearest at 6.51 eV, where ε is −1.6 + 7.6i at 14° from c and 1.3 + 6.4i along b."]}, "run_times": {"this_property": ["r²SCAN single point with independent-particle optics (10 atoms, 360 k-points, 90-point k-mesh for the optics, 126 bands, k·p interpolation between the k-points): 30 s on 16 vCPUs (AMD EPYC)."]}}